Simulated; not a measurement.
{"formula": "Tl3La2CeSe6", "space_group": "C2/m", "property": "magnetic ground state among collinear orders", "method": {"name": "r²SCAN+rVV10", "program": "dft", "known_error": "On compounds of Ce, Yb and the actinides in our tests, it told rightly whether a magnet has a net moment or is an antiferromagnet in 29 of 41, and gave moments to 30 of 43 that have no magnetic order. Its competing phases and elements may have used any of our builds. Put on one zero, their energies agreed within 0.13 meV per atom in nine of ten, but about one magnetic run in fifty ended in another state."}, "notes": ["The moments are spins alone, and a site's is that within a sphere whose radius is about 0.4 of its atom's shortest bond.", "The values with spin–orbit coupling rest on a further run, with no atom moved and the spins started along c. All the others leave it out. A small change in Ce's spin doesn't show that the coupling matters little.", "r²SCAN leaves the 4f electron of trivalent Ce at the Fermi level, which can make an insulator a metal. A partly filled 4f shell has several states in r²SCAN, and a calculation can end in one that is up to 0.1 eV per atom above the lowest.", "The moment on Ce is the spin alone, without the orbital moment, which opposes the spin and is usually larger."], "caution": "Some of these results are doubtful; see the notes after them.", "values": {"magnetic_order": "ferromagnetic", "kind_of_order_is_decided_in_this_method": false, "net_moment_μB_per_formula_unit": 1.0, "magnetisation_T": 0.031, "site_moments_μB": {"Ce": 1.01}, "with_spin_orbit": {"sizes_of_spin_moments_μB": {"Ce": 1.0}, "net_spin_moment_μB_per_formula_unit": 0.99}, "without_it_on_the_same_k_points": {"sizes_of_spin_moments_μB": {"Ce": 1.01}, "net_spin_moment_μB_per_formula_unit": 1.0}, "list_of_orders": [{"order": "spins opposed in none of the Ce–Ce pairs at 7.57 Å and all at 8.02 Å", "energy_meV_per_magnetic_atom": -0.1}, {"order": "parallel spins", "energy_meV_per_magnetic_atom": 0}, {"order": "spins opposed in 2/3 of the Ce–Ce pairs at 7.57 Å and all at 8.02 Å", "energy_meV_per_magnetic_atom": 0.1}, {"order": "spins opposed in 2/3 of the Ce–Ce pairs at 7.57 Å and none at 8.02 Å", "energy_meV_per_magnetic_atom": 0.2}]}, "structure": {"cell": {"a": 7.57, "b": 13.11, "c": 8.016, "beta": 108.35}, "sites": [["Tl", "2a", 0, 0, 0], ["Tl", "4g", 0, 0.333, 0], ["La", "4h", 0, 0.1667, 0.5], ["Ce", "2d", 0, 0.5, 0.5], ["Se", "4i", 0.241, 0, 0.7147], ["Se", "8j", 0.2366, 0.3348, 0.714]], "relaxed_in": "r²SCAN+rVV10", "starting_structure": "a calculated one from the Alexandria database"}, "ground_state": {"method": "r²SCAN+rVV10", "program": "dft", "energy_above_hull_meV_per_atom": 0}, "notes_on_the_results": {"notes": ["By their coarse meshes of k-points, the list's energies can be several meV off.", "The magnetic order is undecided, since the lowest states are too close to rank with confidence. One of them has opposed spins and no net moment, and the values are for another. The spins lie 7.6 Å or more apart and hardly couple, so they would be paramagnetic at all but the lowest temperatures.", "This is the lowest state found from seven collinear starts. The list's distances and energies, per Ce, are from rougher runs with fewer k-points, on the structure relaxed from parallel spins. With the two compared states relaxed and with the full k-points, the best other state lies within 0.1 meV per Ce of it. The list leaves out the state without moments, which lies at +675.", "Beside the open 4f shell of trivalent Ce, the gap in r²SCAN+rVV10 usually opens at the 4f levels, and one of this size was typically a third of HSE06's in our tests."]}}